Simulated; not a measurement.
{"formula": "MnGaSi", "space_group": "I4/mmm", "property": "Bader charges", "method": {"name": "r²SCAN, with Bader's analysis of the density", "program": "our DFT code", "known_error": "In our tests on over 100 crystals, our DFT code's and VASP's mean charges of an element differed by 0.01 e in the median, and by about 0.3 e at most, in perchlorates, where our DFT code's match a calculation with all the electrons."}, "notes": ["A Bader charge is not an oxidation state: in a salt it's usually smaller, and in an alloy it also counts how the atoms share the space.", "Our own script averages the atoms' charges, and gives any maximum of the density on a bond between two like atoms of a non-metal or metalloid to those atoms.", "Electrons between the atoms, as in an electride, count as an atom's unless the density has a maximum there."], "structure": {"cell": {"a": 2.94, "c": 18.331}, "sites": [["Mn", "4e", 0, 0, 0.1537], ["Ga", "4e", 0, 0, 0.4311], ["Si", "4e", 0, 0, 0.2884]], "relaxed_in": "r²SCAN", "starting_structure": "a calculated one from the Alexandria database"}, "values": {"mean_charges_e": {"Mn": -0.22, "Ga": 0.06, "Si": 0.16}, "mean_basin_volumes_Å3": {"Mn": 11.7, "Ga": 17.0, "Si": 10.8}}, "ground_state": {"method": "r²SCAN", "program": "our DFT code", "energy_above_hull_meV_per_atom": 122, "magnetic_order": "none"}, "run_times": {"this_property": ["Our DFT code, r²SCAN single point with Bader charges (6 atoms, 1,152 k-points): 27 s on 4 vCPUs (AMD EPYC)."]}}